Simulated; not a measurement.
{"formula": "Y4ScCu5", "space_group": "P4/mmm", "property": "plasma frequency and Fermi velocity", "method": {"name": "r²SCAN", "program": "The DFT code and BoltzTraP2 26.3.1", "known_error": "In our tests on 28 metals, its plasma frequencies missed the measured ones by 13% in the median and were mostly too high, most of all in the magnets Fe and FeSn, at 1.7 and 2.6 times the measured."}, "notes": ["BoltzTraP2 interpolated the bands from 275 irreducible k-points. The sums over the Fermi surface are at 300 K, without spin–orbit coupling. The plasma frequency is Drude's, unscreened. All electrons are taken to have one mean free path λ, which isn't calculated. Correlations that make electrons heavier are left out."], "values": {"plasma_frequency_eV": 4.81, "rms_fermi_velocity_1e5_m_per_s": 5.68, "resistivity_times_mean_free_path_1e-16_ohm_m2": 12.4, "lowest_plasma_frequency_eV": 3.92, "highest_plasma_frequency_eV": 5.2, "resistivity_times_mean_free_path_along_best_axis_1e-16_ohm_m2": 10.5, "resistivity_times_mean_free_path_along_worst_axis_1e-16_ohm_m2": 19.1}, "structure": {"cell": {"a": 3.419, "c": 17.091}, "sites": [["Y", "2g", 0, 0, 0.1929], ["Y", "2g", 0, 0, 0.3977], ["Sc", "1a", 0, 0, 0], ["Cu", "1d", 0.5, 0.5, 0.5], ["Cu", "2h", 0.5, 0.5, 0.0838], ["Cu", "2h", 0.5, 0.5, 0.296]], "relaxed_in": "r²SCAN", "starting_structure": "a calculated one from the Alexandria database"}, "ground_state": {"method": "r²SCAN", "program": "dft", "energy_above_hull_meV_per_atom": 24, "magnetic_order": "none"}, "notes_on_the_results": {"notes": ["The plasma frequency is 5.20 eV in the ab plane and 3.92 along c, with a root mean square of 4.81. On their own k-mesh, these sums have 0.55 states per eV and atom at the Fermi level.", "The resistivity times λ is 10.5 × 10⁻¹⁶ Ω m² in the ab plane and 19.1 along c, with a harmonic mean of 12.4."]}, "run_times": {"this_property": ["r²SCAN single point with band energies (10 atoms, 256 k-points, bands at 56 k-points): 19 s on 4 vCPUs (AMD EPYC).", "r²SCAN single point with band energies, 4 runs (10 atoms, 256 k-points): from 12 s (bands at 126 k-points) to 23 s (bands at 320 k-points) on 16 vCPUs (AMD EPYC), summing to 71 s.", "BoltzTraP2, band interpolation and Boltzmann transport, 3 runs (10 atoms, 9 bands): from 7 s (56 irreducible k-points) to 10 s (126 irreducible k-points) on 4 vCPUs (AMD EPYC), summing to 26 s.", "Together these used 22 vCPU-minutes."]}}